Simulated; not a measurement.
{"property": "XPS core-level shifts at a defect", "host": "zinc-blende GaAs", "formula": "GaAs", "space_group": "F-43m", "defect": "Mg on a site of Ga next to Si on a site of Ga", "symbol": "Mg_Ga–Si_Ga(0)", "charge": 0, "series": ["Core-level shifts of Si in zinc-blende GaAs", "Core-level shifts of Mg in zinc-blende GaAs", "Core-level shifts of the host's atoms around a guest on a site of Ga next to Si on a site of Ga in zinc-blende GaAs"], "method": "Every value is calculated by DFT, and not measured, in the plane-wave PAW program VASP 6.6.1. The cell has 216 sites, on a lattice from r²SCAN in our DFT code, with one mean-value k-point, a cutoff of 410 eV, a finer grid for the density than usual and the PAW files As_GW, Ga_GW, Mg_GW and Si_GW. The start is the lowest state of this charge in an earlier search of many sites, shapes and spins, in r²SCAN and HSE06. Its relaxation is in the meta-GGA r²SCAN, as a closed shell. That state's bonds, charges and core levels are used to choose at most three atoms, within 5.5 Å of the defect. On that structure, r²SCAN, the screened hybrid HSE06 and the GGA PBEsol give each one's binding energy as the difference of two total energies (ΔSCF), without and with a whole core hole. Its electron leaves the cell, the valence electrons relax, and the atoms and the other core electrons are held. The hole has no spin, and there is no spin–orbit coupling. Such an energy holds a constant of the PAW file, so only its shift is given, from a reference in the same supercell. Our own code aligns each cell with the perfect one by its far atoms' core levels, and takes out the potential of a charged defect's images, as Kumagai and Oba's point charges (Phys. Rev. B 89, 195205) in the crystal's calculated static permittivity. Bader charges are from critic2, with the smooth valence density summed in the whole density's basins, so they can differ from all-electron ones. The warm-ups start from neutral atoms' density, which in a charged cell draws a harmless warning from VASP's mixer (BRMIX).", "definitions": "A positive shift is to a higher binding energy. It's that between two peaks of one sample, with one Fermi level, in the limit of few defects. A defect that moves the Fermi level also moves all the peaks together, which isn't counted. A charged defect's own potential is counted, with no screening by free carriers or by a nearby defect of the other sign. The initial-state part is from the Kohn–Sham core level in the ground state, and the screening part is the rest, which is negative where the electrons screen the hole better than at the reference. The final state is the one that an SCF with a closed shell reached, and there are no satellites, widths or intensities. Few atoms lie beside a dilute defect, so a shift doesn't show that its peak could be seen. A small v is a vacancy.", "lab_check": "This method missed its lab check, whose mark was a mean miss of 25%. On 36 shifts of a host's atom with one or two known bonds changed, r²SCAN's mean miss was 0.63 eV, or 56% of the measured shifts' mean size (59% in HSE06 and 52% in PBEsol). Of the 34 that were measured at 0.3 eV or more, it gave 33 the right sign and 1 almost no shift, but it gave the smaller shift of Si–H in silicon the wrong sign. All are lines of O, C, Si, Ge or As, so no metal's line was checked, and none was measured at a lone defect in a bulk crystal. They are of the same bond at a surface, at an interface or in a film, where its strain, screening and charge differ. Our shift was too large in 13 of the 14 where our defect was charged (mostly O–H), and too small in 15 of the 22 where it was neutral. On 6 shifts between two forms of a guest, mostly in heavily doped or implanted samples, r²SCAN's mean miss was 2.55 eV (89%), with every sign right. Most of that miss is from two shifts in SiO₂ between forms of opposite charge, which it made about 2.5 times too large.", "known_error": "In our tests in r²SCAN, a cell about twice as large moved 35 shifts at 16 charged defects by a mean 0.02 eV (1.5% of their mean size) and at most 0.08, and 12 shifts at 6 neutral ones by a mean 0.04 eV (6%) and at most 0.15, at a deep defect in silicon. A cutoff of 600 eV with harder PAW files for the light elements moved 20 shifts by a mean 0.01 eV (0.7%). Like atoms' core levels in the perfect cells differ by up to 0.04 eV, and mostly by under 0.01, so a shift of under 0.1 eV means little. Searching 61 defects again, with three times the random moves, found a lower state at 7 of their 183 stable charges (4%).", "notes": ["With one k-point, atoms that should be alike beside a deep defect in silicon can differ in their places and shifts, and the most shifted of them is the one given. This host's narrow gap probably gives it the same error.", "In our tests on a few gas molecules, the frozen core of this PAW file for Si made Si 2p shifts about 10% larger than all-electron ΔSCF's in PySCF with bonds to F or Cl, and about 20% with bonds to O.", "In our test on one pair of gas molecules, the frozen core of this PAW file for Mg made the Mg 2p shift 13% larger than all-electron ΔSCF's in PySCF.", "This PAW file for As freezes the shallow 3d shell that holds the hole, which can put its shifts off, above all beside O or F. "], "lines": [{"line": "Si 2p", "atom": "Si1", "which": "the defect's own Si", "neighbours_in_r²SCAN": "4 As at 2.35 to 2.40 Å", "Bader_charge_in_r²SCAN_e": 1.2, "against": "the line of Si_Ga(+1) in the same crystal", "note": "With the hole in the reference the far atoms feel only part of the charge that they do of a hole in the perfect crystal (73% in PBEsol). So some charge may have fallen towards that hole, or another final state may lie close by, and this shift is less sure.", "shift_eV": {"r²SCAN": -0.26, "HSE06": -0.27, "PBEsol": -0.25}, "agreement_between_methods": "The three methods agree on the sign. They span 0.02 eV, or 8% of their mean size.", "parts_in_r²SCAN_eV": {"initial_state": -0.27, "screening": 0.01}, "alignment_and_images_included_in_r²SCAN_eV": -0.18, "reference_sites_in_r²SCAN": [{"neighbours": "4 As at 2.39 Å"}]}, {"line": "Mg 2p", "atom": "Mg2", "which": "the defect's own Mg", "neighbours_in_r²SCAN": "4 As at 2.53 to 2.57 Å", "Bader_charge_in_r²SCAN_e": 1.53, "against": "the line of Mg_Ga(-1) in the same crystal", "shift_eV": {"r²SCAN": 0.31, "HSE06": 0.31, "PBEsol": 0.29}, "agreement_between_methods": "The three methods agree on the sign. They span 0.02 eV, or 7% of their mean size.", "parts_in_r²SCAN_eV": {"initial_state": 0.3, "screening": 0.01}, "alignment_and_images_included_in_r²SCAN_eV": 0.17, "reference_sites_in_r²SCAN": [{"neighbours": "4 As at 2.54 Å", "Bader_charge_e": 1.53}]}, {"line": "As 3d", "atom": "As3", "which": "the As whose bonds the defect changes most, or one of several such, which is on or near a site of its own, 2.4 Å from the nearest part of the defect", "neighbours_in_r²SCAN": "1 Si at 2.35 Å, 2 Ga at 2.46 Å and 1 Mg at 2.57 Å", "Bader_charge_in_r²SCAN_e": -1.01, "against": "the line of As in the perfect crystal", "shift_eV": {"r²SCAN": -0.02, "HSE06": -0.02, "PBEsol": -0.03}, "agreement_between_methods": "The three methods agree that it's within 0.1 eV of zero. They span 0.01 eV.", "parts_in_r²SCAN_eV": {"initial_state": -0.11, "screening": 0.09}, "alignment_and_images_included_in_r²SCAN_eV": -0.01, "reference_sites_in_r²SCAN": [{"neighbours": "4 Ga at 2.45 Å", "Bader_charge_e": -0.67}]}], "structure_in_r²SCAN": {"shape": "One Si lies on a 4-fold site of Ga, with 4 As at 2.35 to 2.40 Å. One Mg lies on a 4-fold site of Ga, with 4 As at 2.53 to 2.57 Å. Those two atoms are 4.03 Å apart.", "largest_force_eV_per_Å": 0.02, "triplet_above_the_closed_shell_at_this_structure_and_k_point_eV": 1.52, "nearest_and_most_shifted_atoms": {"columns": "atom, x, y and z (Å from the defect's middle), Bader charge (e), and initial-state shift (eV; As 3d, Ga 2p, Mg 2p and Si 2p) from its own site in the perfect crystal, or for one of the defect's own atoms from its reference. The initial-state shifts of Ga are rough here, with the d shell frozen, which has moved them by up to 0.6 eV, or more than their size", "rows": ["Si1 -1.426 1.427 -0.021 +1.20 -0.27", "Mg2 1.427 -1.426 0.022 +1.53 +0.30", "As3 -0.083 0.083 -1.410 -1.01 -0.11", "As4 -2.817 2.817 -1.376 -0.77 +0.37", "As5 -0.025 2.781 1.386 -0.75 +0.37", "As6 -2.781 0.025 1.386 -0.75 +0.37", "As7 2.903 0.032 1.465 -0.93 -0.55", "As8 -0.032 -2.903 1.465 -0.93 -0.55", "As9 2.882 -2.882 -1.459 -0.94 -0.57", "Ga10 -1.379 4.242 -2.829 +0.67 +0.15", "Ga11 -4.243 1.379 -2.829 +0.67 +0.15", "Ga12 -1.379 -1.461 2.846 +0.67 +0.01", "Ga13 1.461 1.379 2.846 +0.67 +0.01", "Ga14 1.399 1.446 -2.827 +0.67 +0.05", "Ga15 -1.446 -1.399 -2.827 +0.67 +0.05", "Ga16 -4.255 4.255 0.037 +0.66 +0.10"]}, "references": {"Mg_Ga(-1)": "One Mg lies on a 4-fold site of Ga, with 4 As at 2.54 Å.", "Si_Ga(+1)": "One Si lies on a 4-fold site of Ga, with 4 As at 2.39 Å."}, "primitive_cell_Å": ["2.8340 -2.8341 0.0000", "-2.8340 0.0000 -2.8340", "2.8340 2.8341 0.0000"], "supercell_matrix": [[3, 6, 3], [3, 0, 3], [3, 0, -3]], "nearest_image_Å": 17}, "run_times": ["r²SCAN relaxation in VASP, with core levels and a triplet's single point, 3 runs (216 atoms): 1,041 to 1,169 s each on 16 vCPUs (AMD EPYC).", "r²SCAN relaxation of the perfect cell in VASP, with core levels (216 atoms): 655 s on 16 vCPUs (AMD EPYC).", "r²SCAN single point in VASP, and its Bader charges in critic2, 4 runs (216 atoms): 932 to 1,143 s each on 16 vCPUs (AMD EPYC, Intel Xeon).", "r²SCAN single points without a core hole and with each, in VASP, from a semilocal warm-up, 4 runs (216 atoms): 717 to 3,096 s each on 16 vCPUs (AMD EPYC, Intel Xeon).", "HSE06 single point without a core hole, in VASP, from a semilocal warm-up, 4 runs (216 atoms): 1,531 to 2,349 s each on 16 vCPUs (AMD EPYC).", "HSE06 single point with a core hole, in VASP, from a semilocal warm-up, 6 runs (216 atoms): 2,235 to 2,657 s each on 16 vCPUs (AMD EPYC, Intel Xeon).", "PBEsol single points without a core hole and with each, in VASP, from a semilocal warm-up, 4 runs (216 atoms): 416 to 898 s each on 16 vCPUs (AMD EPYC, Intel Xeon).", "PBEsol single point without a core hole, in VASP, from a semilocal warm-up (216 atoms): 140 s on 16 vCPUs (Intel Xeon)."]}